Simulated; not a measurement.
{"formula": "Fe6RhPt", "space_group": "P4/mmm", "property": "magnetic ground state among collinear orders", "method": {"name": "r²SCAN", "program": "dft", "known_error": "On metals of V to Ni other than oxides and halides in our tests, it told rightly whether a magnet has a net moment or is an antiferromagnet in 82 of 96, made strong magnets' net moments 14% too large on average, and gave moments to 13 of 22 that have no magnetic order. Its competing phases and elements may have used any of our builds. Put on one zero, their energies agreed within 0.13 meV per atom in nine of ten, but about one magnetic run in fifty ended in another state."}, "notes": ["The moments are spins alone, and a site's is that within a sphere whose radius is about 0.4 of its atom's shortest bond.", "A label such as Fe1 counts that element's sites, in the structure's order.", "The values with spin–orbit coupling rest on a further run, with no atom moved and the spins started along c. All the others leave it out.", "Moments that are too large can reverse the polarisation's sign, as they do in iron.", "r²SCAN puts the magnetic metals Cr, Fe and Co too low in energy beside many of their compounds, so one that has been made can seem unstable, most of all where that element is among its competing phases.", "In our tests r²SCAN made most magnetic metals' net moments too large, a few by over half. A weak moment can be several times too large, and even a large one may not be real.", "The magnetic orders were compared without spin–orbit coupling, which is strong on Rh, and can change which is lowest."], "caution": "Some of these results are doubtful; see the notes after them.", "values": {"magnetic_order": "ferromagnetic", "kind_of_order_is_decided_in_this_method": true, "net_moment_μB_per_formula_unit": 19.1, "magnetisation_T": 2.17, "site_moments_μB": {"Fe1": 2.84, "Fe2": 2.86, "Fe3": 3.14, "Rh": 1.02, "Pt": 0.6}, "spin_polarisation_at_fermi_level_percent": -42, "with_spin_orbit": {"sizes_of_spin_moments_μB": {"Fe": {"from": 2.83, "to": 3.13}, "Rh": 1.01, "Pt": 0.59}, "net_spin_moment_μB_per_formula_unit": 19.03}, "without_it_on_the_same_k_points": {"sizes_of_spin_moments_μB": {"Fe": {"from": 2.83, "to": 3.14}, "Rh": 1.02, "Pt": 0.6}, "net_spin_moment_μB_per_formula_unit": 19.06}, "list_of_orders": [{"order": "parallel spins", "energy_meV_per_magnetic_atom": 0}, {"order": "spins opposed in none of the Fe1–Fe3 pairs at 2.54 Å, half of the Fe2–Fe3 pairs at 2.57 Å and none of the Fe3–Fe3 pairs at 2.88 Å", "energy_meV_per_magnetic_atom": 153}, {"order": "spins opposed in half of the Fe1–Fe3 pairs at 2.54 Å, none of the Fe2–Fe3 pairs at 2.57 Å and all of the Fe3–Fe3 pairs at 2.88 Å", "energy_meV_per_magnetic_atom": 177}, {"order": "spins opposed in all of the Fe1–Fe3 pairs at 2.54 Å, none of the Fe2–Fe3 pairs at 2.57 Å and none of the Fe3–Fe3 pairs at 2.88 Å", "energy_meV_per_magnetic_atom": 311}]}, "structure": {"cell": {"a": 4.186, "c": 5.846}, "sites": [["Fe", "1a", 0, 0, 0], ["Fe", "1b", 0, 0, 0.5], ["Fe", "4i", 0, 0.5, 0.246], ["Rh", "1c", 0.5, 0.5, 0], ["Pt", "1d", 0.5, 0.5, 0.5]], "relaxed_in": "r²SCAN", "starting_structure": "a guess, made by putting other elements into another crystal's structure, and relaxing or resizing it with learned potentials"}, "ground_state": {"method": "r²SCAN", "program": "dft", "energy_above_hull_meV_per_atom": 19}, "notes_on_the_results": {"notes": ["By their coarse meshes of k-points, the list's energies can be several meV off.", "The polarisation is averaged over about 0.1 eV, and is negative since it favours the minority spin.", "The crystal's relaxation moved far from the starting structure.", "This is the lowest state found from 24 collinear starts. The list's distances and energies, per Fe, are from rougher runs with fewer k-points, on the structure relaxed from parallel spins. With the two compared states relaxed and with the full k-points, the best other state of short period (spins opposed in 1/4 of the Fe1–Fe3 pairs at 2.54 Å, 1/4 of Fe2–Fe3 at 2.57 Å and none of Fe3–Fe3 at 2.88 Å) lies 187 meV per Fe higher. An order that turns over less often, as with two layers up and two down, or unevenly, as with one spin in four, lies closer to parallel spins, at +153 meV per Fe in the rougher runs, but isn't counted as the best other state. At least one more order whose period is longer than the shortest in its direction lies closer too, and isn't counted either. The list leaves out further states, from +204 up."]}}